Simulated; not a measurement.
{"formula": "RbK3Cd2Pb2", "space_group": "Pm", "property": "electric field gradients and quadrupole couplings", "method": {"name": "r²SCAN", "program": "dft", "known_error": "In our tests on 74 crystals, 83 quadrupole couplings of various elements lay typically 10% from the measured ones, and within 25% four times in five, though small ones can be far off."}, "notes": ["The gradients are for atoms at rest. Vzz is the tensor's principal value of largest size. A coupling is the size of eQVzz/h, for the isotope's tabulated quadrupole moment Q (Stone, IAEA, INDC(NDS)-0833, 2021). A site's number counts its element's sites in the structure's order.", "Spin–orbit coupling is left out, which can move the gradients at and beside Pb. In our tests it moved some heavy elements' by next to nothing, and Bi's in Bi₂Se₃ by over half.", "We haven't compared a gradient at Pb1 and Pb2 with measurement, so the known error doesn't cover it.", "The remaining notes are on the crystal's structure and ground state.", "The ground state's two gaps alone don't show whether spin–orbit coupling has inverted the bands.", "Without spin–orbit coupling, the gap in r²SCAN of a compound of Pb, Bi or Po can be far wider than the real one, as it is in PbTe and Bi₂Te₃."], "values": {"sites": {"Rb": {"Vzz_1e21_V_per_m2": -2.42, "asymmetry": 0.46, "isotope": "87Rb", "quadrupole_coupling_size_MHz": 7.82, "highest_NQR_line_MHz": 4.05}, "K1": {"Vzz_1e21_V_per_m2": -0.91, "asymmetry": 0.76, "Vzz_axis": "towards a neighbouring Pb", "isotope": "39K", "quadrupole_coupling_size_MHz": 1.33, "highest_NQR_line_MHz": 0.725}, "K2": {"Vzz_1e21_V_per_m2": -1.0, "asymmetry": 0.4, "Vzz_axis": "towards a neighbouring Pb", "isotope": "39K", "quadrupole_coupling_size_MHz": 1.45, "highest_NQR_line_MHz": 0.745}, "K3": {"Vzz_1e21_V_per_m2": -0.94, "asymmetry": 0.78, "Vzz_axis": "along its bonds to K and Pb", "isotope": "39K", "quadrupole_coupling_size_MHz": 1.36, "highest_NQR_line_MHz": 0.748}, "Cd": {"Vzz_1e21_V_per_m2": -22.3, "asymmetry": 0.21}, "Pb1": {"Vzz_1e21_V_per_m2": -16.2, "asymmetry": 0.75}, "Pb2": {"Vzz_1e21_V_per_m2": 14.3, "asymmetry": 0.71}}}, "structure": {"cell": {"a": 6.995, "b": 6.573, "c": 7.16, "beta": 104.21}, "sites": [["Rb", "1a", 0, 0, 0], ["K", "1a", 0.3481, 0, 0.6565], ["K", "1b", 0.0643, 0.5, 0.3601], ["K", "1b", 0.7126, 0.5, 0.6995], ["Cd", "2c", 0.5348, 0.2501, 0.1783], ["Pb", "1a", 0.7941, 0, 0.4548], ["Pb", "1b", 0.2682, 0.5, 0.9085]], "relaxed_in": "r²SCAN", "starting_structure": "a calculated one from the Open Quantum Materials Database"}, "ground_state": {"method": "r²SCAN", "program": "dft", "energy_above_hull_meV_per_atom": 3, "magnetic_order": "none"}, "run_times": {"this_property": ["r²SCAN single point with electric field gradients (8 atoms, 126 k-points): 57 s on 4 vCPUs (Intel Xeon)."]}}